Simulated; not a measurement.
{"formula": "Ag2WO4", "space_group": "Fd-3m", "property": "relaxed structure and ground state", "method": {"name": "vdW-DF2", "program": "VASP 6.6.1", "in_general": "The crystal is relaxed with density functional theory in VASP, a plane-wave PAW code, using vdW-DF2, a nonlocal van der Waals functional, with spin. DFT starts from a learned potential's guess (PET-MAD or PET-OMat) where that lies near the starting structure, and from the starting structure too where the guess goes far. A few collinear magnetic orders are tried wherever a moment survives, and the relaxation keeps the starting symmetry unless such an order lowers it. All this is at 0 K, for perfectly ordered crystals, without zero-point energy, spin–orbit coupling or a Hubbard U. VASP gives the energies, forces and stresses, and our own optimiser moves the atoms and the cell, with the stress corrected for the finite cutoff."}, "values": {"volume_Å3_per_atom": 16.13, "density_g_per_cm3": 6.82, "formation_energy_eV_per_atom": -1.591, "band_gap_eV": 1.6, "least_direct_gap_eV": 1.6, "magnetic_order": "none"}, "structure": {"origin_choice": 2, "cell": {"a": 9.667}, "sites": [["Ag", "16c", 0, 0, 0], ["W", "8b", 0.375, 0.375, 0.375], ["O", "32e", 0.2661, 0.2661, 0.2661]], "relaxed_in": "vdW-DF2", "starting_structure": "a calculated one from the Open Quantum Materials Database", "before_relaxation": {"space_group": "Fd-3m", "origin_choice": 2, "cell": {"a": 9.34}, "sites": [["Ag", "16c", 0, 0, 0], ["W", "8b", 0.375, 0.375, 0.375], ["O", "32e", 0.2635, 0.2635, 0.2635]]}}, "notes_on_the_results": {"notes": ["Relaxed Ag₂WO₄: space group Fd-3m, 14 atoms in the primitive cell, 16.13 Å³ per atom, 6.82 g/cm³", "Neighbours: Ag has 6 O at 2.58 Å [AgO₆ octahedron, angles 83 to 97°]. W has 4 O at 1.82 Å [WO₄ tetrahedron]. O has 1 W at 1.82 Å and 3 Ag at 2.58 Å. The shortest Ag–Ag distance is 3.42 Å.", "Formation energy: −1.591 eV per atom, from fcc Ag (space group Fm-3m), bcc W (space group Im-3m) and O₂ molecules.", "Magnetism: no moments survive from a start with parallel spins.", "Band gap (vdW-DF2): 1.60 eV, direct, at Γ."]}, "run_times": {"this_calculation": ["The learned potential PET-MAD, first guess at the structure, which DFT may not use (14 atoms): 17 s on 4 vCPUs (AMD EPYC).", "VASP, vdW-DF2 single point (14 atoms, 3×3×3 k-mesh, spin-polarised, light settings): 1.9 min on 16 vCPUs (Intel Xeon).", "The learned potential PET-OMat, finite-difference Hessian to precondition DFT's relaxation, 3 runs (14 atoms): 11 to 13 s each on 4 vCPUs (AMD EPYC), summing to 36 s.", "VASP, vdW-DF2 relaxation, 3 runs (14 atoms): from 2.0 min (3×3×3 k-mesh, 3 steps) to 2.6 min (5×5×5 k-mesh, 3 steps) on 16 vCPUs, summing to 7.0 min.", "VASP, vdW-DF2 single point with band energies (14 atoms, 4×4×4 k-mesh, bands at 22 k-points): 81 s on 16 vCPUs (AMD EPYC).", "Together these used 2.8 vCPU-hours."]}}